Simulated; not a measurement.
{"formula": "LiGdPt4", "space_group": "F-43m", "property": "optical response and colour of a metal", "method": {"name": "r²SCAN", "program": "dft", "known_error": "In our tests on 21 metals, its reflectance near 633 nm missed the measured one by 4 percentage points in the median, but by 19 to 28 in copper, TiN and AuAl₂, and in an earlier test by 38 in VN."}, "notes": ["The spectrum is that of independent particles, without local fields or spin–orbit coupling. The free electrons' damping isn't calculated, but taken as 0.1 eV. The transitions between bands are smeared by 0.1 eV, and their lifetimes, which would smooth peaks and dips, are left out.", "A reflectance is a flat surface's at normal incidence, and the colour is that of its mirror reflection in daylight. They and ε are means over polarisations. The film is free-standing and has that mean ε, and the sunlight is AM1.5G. The sphere is far smaller than the wavelength, and a value for a range is a mean over photon energy. The dip is the lowest clear local minimum from 390 to 750 nm, and its place is only rough.", "These are the figures of the magnetic order that is given, and can change much with that order. The plasma energy and colour can be far off if the moments are false. r²SCAN misplaces the f levels of Gd, so the transitions from or to them are unreliable.", "The lowest plasmon is taken as the first energy at which ε₁ rises through zero with an ε₂ under 2, or under 5 if that zero is sharp.", "The remaining notes are on the crystal's structure and ground state.", "r²SCAN can choose the wrong magnetic order in a metal."], "structure": {"cell": {"a": 7.53}, "sites": [["Li", "4a", 0, 0, 0], ["Gd", "4c", 0.25, 0.25, 0.25], ["Pt", "16e", 0.6255, 0.6255, 0.6255]], "relaxed_in": "r²SCAN", "starting_structure": "a calculated one from the Open Quantum Materials Database"}, "values": {"unscreened_plasma_energy_of_free_electrons_eV": 4.91, "lowest_plasmon_eV": null, "interband_onset_eV": null, "reflectance_percent": {"450 nm": 53, "550 nm": 66, "633 nm": 63, "650 nm": 63}, "permittivity_at_633_nm": {"ε1": -7.8, "ε2": 23}, "dip_in_reflectance": {"wavelength_nm": 470, "reflectance_percent": 52}, "interband_ε2": {"0.5 eV": 52, "0.75 eV": 40, "1 eV": 36, "1.25 eV": 38, "1.5 eV": 32, "2 eV": 22, "3 eV": 13, "5 eV": 6.1}, "plasmonic_quality_−ε1/ε2_at_633_nm": 0.34, "colour_CIELAB": {"L*": 83, "a*": -2, "b*": 9, "C*": 9}, "sunlight_absorbed_by_an_opaque_piece_percent": 36, "daylight_through_a_10_nm_film_percent": 24, "absorption_of_a_small_sphere_in_water_um2_per_um3": {"400 to 700 nm": 17, "700 to 1350 nm": 4.2}, "mean_interband_ε2_from_800_to_2500_nm": 39}, "ground_state": {"method": "r²SCAN", "program": "dft", "energy_above_hull_meV_per_atom": 0, "magnetic_order": "ferromagnetic"}, "notes_on_the_results": {"notes": ["The mean ε₁ first rises through zero at 1.17 eV, but with an ε₂ of 34 that is too damped to count as a plasmon. The mean ε has no plasmon up to 24 eV.", "Up to 8 eV, the mean ε₂ of the transitions between bands has a local peak of 5.3 at 7.1 eV. It is already over 1 at 0.3 eV, the lowest energy that is looked at, so no onset is given.", "The absorption of a small sphere of it in water has no strong, clear peak between 0.5 and 5 eV, but rises to 70 μm² per μm³ by 5 eV. The sphere's plasmon needs ε₁ near −3.5 and a small ε₂."]}, "run_times": {"this_property": ["r²SCAN single point with independent-particle optics (6 atoms, 1,024 k-points, 115 bands, k·p interpolation between the k-points, spin-polarised): 1.8 min on 4 vCPUs (Intel Xeon)."]}}